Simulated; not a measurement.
{"formula": "RhSnS4", "space_group": "C2/m", "property": "optical response and colour of a metal", "method": {"name": "r²SCAN+rVV10", "program": "dft", "known_error": "In our tests on 21 metals, its reflectance near 633 nm missed the measured one by 4 percentage points in the median, but by 19 to 28 in copper, TiN and AuAl₂, and in an earlier test by 38 in VN."}, "notes": ["The spectrum is that of independent particles, without local fields or spin–orbit coupling. The free electrons' damping isn't calculated, but taken as 0.1 eV. The transitions between bands are smeared by 0.1 eV, and their lifetimes, which would smooth peaks and dips, are left out.", "A reflectance is a flat surface's at normal incidence, and the colour is that of its mirror reflection in daylight. They and ε are means over polarisations. The film is free-standing and has that mean ε, and the sunlight is AM1.5G. The sphere is far smaller than the wavelength, and a value for a range is a mean over photon energy.", "Local fields would change ε most for light polarised perpendicular to its layers.", "The lowest plasmon is taken as the first energy at which ε₁ rises through zero with an ε₂ under 2, or under 5 if that zero is sharp. The strongest peak of energy loss can lie far higher. Over 8 eV ε₁ often grazes zero, so the plasmon can be many eV wide, and another zero could have counted. Its energy hasn't been tested against measurement."], "values": {"unscreened_plasma_energy_of_free_electrons_eV": 2.13, "least_unscreened_plasma_energy_over_polarisations_eV": 1.48, "polarisation_of_plasmon_and_onset": "in the direction in which the crystal conducts best", "lowest_plasmon_eV": 8.41, "interband_onset_eV": null, "reflectance_percent": {"450 nm": 39, "550 nm": 31, "633 nm": 25, "650 nm": 23}, "permittivity_at_633_nm": {"ε1": 8.7, "ε2": 1.6}, "interband_ε2": {"0.5 eV": 25, "0.75 eV": 15, "1 eV": 9.2, "1.25 eV": 4.2, "1.5 eV": 2.9, "2 eV": 1.6, "3 eV": 14, "5 eV": 7.3}, "colour_CIELAB": {"L*": 62, "a*": 0, "b*": -10, "C*": 10}, "sunlight_absorbed_by_an_opaque_piece_percent": 66, "daylight_through_a_10_nm_film_percent": 59, "width_of_hyperbolic_range_eV": 0.07, "absorption_of_a_small_sphere_in_water_um2_per_um3": {"400 to 700 nm": 5.9, "700 to 1350 nm": 9.7}, "mean_interband_ε2_from_800_to_2500_nm": 10}, "structure": {"cell": {"a": 10.99, "b": 3.549, "c": 6.312, "beta": 103.25}, "sites": [["Rh", "2a", 0, 0, 0], ["Sn", "2d", 0, 0.5, 0.5], ["S", "4i", 0.1284, 0, 0.3554], ["S", "4i", 0.3804, 0, 0.1]], "relaxed_in": "r²SCAN+rVV10", "starting_structure": "a calculated one from the Alexandria database"}, "ground_state": {"method": "r²SCAN+rVV10", "program": "dft", "energy_above_hull_meV_per_atom": 104, "magnetic_order": "none"}, "notes_on_the_results": {"notes": ["The free electrons' plasma energy is 2.13 eV (3.0 along b, 1.6 at 18° from c and 1.5 at 31° from a). The plasmon is given for light polarised in the direction in which the crystal conducts best. That polarisation's ε₁ first rises through zero at 1.28 eV, but with an ε₂ of 4.4 that is too damped to count as a plasmon. With such a loss a zero counts only if its width is under a fifth of its energy, and this one's width is 0.54 eV. The lowest zero that is sharp, or has little loss, is the plasmon at 8.41 eV.", "Up to 8 eV, the mean ε₂ of the transitions between bands has a local peak of 14 at 3.5 eV. For light polarised in the direction in which the crystal conducts best, the ε₂ of the transitions between bands is already over 1 at 0.3 eV, the lowest energy that is looked at, so no onset is given. A clear window, in which it stays under 1 just above the plasmon, is looked for only where the plasmon lies under 5 eV.", "At 633 nm, depending on the polarisation, the reflectance runs from 21 to 29%, a contrast of 8 points.", "Between 0.5 and 5 eV, a small sphere of it in water absorbs with its most prominent peak at 1.16 eV, where its cross-section for each volume is 17 μm² per μm³ and ε is −3.4 + 3.6i for the polarisation that absorbs most. By 5 eV that cross-section has risen further, to 51. The sphere's plasmon needs ε₁ near −3.5 and a small ε₂.", "From 1.08 eV to 1.15 eV the crystal is hyperbolic: ε₁ is negative for one polarisation and positive for another, and in both larger in size than ε₂. The loss matters least at 1.11 eV, where ε is −5.7 + 4.0i along b and 4.1 + 2.7i at 3° from c. Its lower end is set by the positive ε₁, and just beyond it ε is 3.5 + 3.6i at 3° from c. Its upper end is set by the negative ε₁, and just beyond it ε is −3.4 + 3.6i along b."]}, "run_times": {"this_property": ["r²SCAN+rVV10 single point with independent-particle optics (6 atoms, 576 k-points, 68 bands, k·p interpolation between the k-points): 20 s on 16 vCPUs (AMD EPYC)."]}}